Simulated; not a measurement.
{"formula": "CaEu(CN2)Cl2", "space_group": "Cm", "property": "Bader charges", "method": {"name": "r²SCAN, with Bader's analysis of the density", "program": "our DFT code", "known_error": "In our tests on over 100 crystals, our DFT code's and VASP's mean charges of an element differed by 0.01 e in the median, and by about 0.3 e at most, in perchlorates, where our DFT code's match a calculation with all the electrons."}, "notes": ["A Bader charge is not an oxidation state: in a salt it's usually smaller, and in an alloy it also counts how the atoms share the space.", "Our own script averages the atoms' charges, and gives any maximum of the density on a bond between two like atoms of a non-metal or metalloid to those atoms.", "The remaining notes are on the crystal's structure and ground state.", "r²SCAN can make the volume of a compound of divalent Eu 5% too small.", "r²SCAN puts europium's filled 4f states too high, so the real gap may be much wider than r²SCAN's.", "r²SCAN can choose the wrong magnetic order, or give one to a crystal that really has none."], "caution": "The crystal's structure or ground state is in some doubt; see the notes after the results.", "structure": {"cell": {"a": 9.488, "b": 4.083, "c": 7.085, "beta": 98.25}, "sites": [["Ca", "2a", 0, 0, 0], ["Eu", "2a", 0.3684, 0, 0.5429], ["C", "2a", 0.6865, 0, 0.7836], ["N", "2a", 0.5693, 0, 0.8384], ["N", "2a", 0.8038, 0, 0.7294], ["Cl", "2a", 0.059, 0, 0.4143], ["Cl", "2a", 0.3149, 0, 0.1194]], "relaxed_in": "r²SCAN", "starting_structure": "a calculated one from the Open Quantum Materials Database"}, "values": {"mean_charges_e": {"Ca": 1.62, "Eu": 1.6, "C": 1.73, "N": -1.66, "Cl": -0.82}, "mean_basin_volumes_Å3": {"Ca": 13.3, "Eu": 19.6, "C": 6.2, "N": 17.4, "Cl": 30.7}}, "ground_state": {"method": "r²SCAN", "program": "our DFT code", "energy_above_hull_meV_per_atom": 6, "magnetic_order": "ferromagnetic", "kind_of_order_is_decided_in_this_method": false}, "notes_on_the_results": {"notes": ["The remaining notes are on the crystal's structure and ground state.", "The magnetic order is undecided, since the lowest states are too close to rank with confidence.", "The gap depends on the order: in r²SCAN and on the same k-points, another state, with opposed spins and no net moment, has a gap that is 0.09 eV wider."]}, "run_times": {"this_property": ["Our DFT code, r²SCAN single point with Bader charges (7 atoms, 320 k-points, spin-polarised): 21 s on 16 vCPUs (Intel Xeon)."]}}